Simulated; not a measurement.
{"formula": "AgInSiS4", "space_group": "I-4", "property": "elastic stiffness", "method": {"name": "r²SCAN, from the stresses under strains of about 1% with the atoms relaxed, at 0 K", "program": "dft", "known_error": "In our tests of r²SCAN on semiconductors and insulators without moments, the bulk modulus was typically 6% from the measured one (167 crystals), and the shear modulus 4%, mostly too high (57)."}, "notes": ["The constants are the independent ones, in Voigt's notation, with x along a and y in the plane of a and b.", "The first three moduli are a polycrystal's, as Hill's means of Reuss's and Voigt's bounds, and they give the sound speeds and the Debye temperature. The hydrostatic bulk modulus is a single crystal's, in the limit of zero pressure. The minimum conductivity is Cahill's estimate of what vibrations alone would carry in the same solid fully disordered, at high temperature, and isn't the crystal's.", "An elastically stable crystal can still have unstable vibrations.", "The remaining notes are on the crystal's structure and ground state.", "r²SCAN puts Cu's and Ag's filled d levels too high, so such a compound's gap is typically 0.6 to 1.1 eV too narrow, and can close."], "structure": {"cell": {"a": 5.912, "c": 9.697}, "sites": [["Ag", "2a", 0, 0, 0], ["In", "2b", 0, 0, 0.5], ["Si", "2c", 0, 0.5, 0.25], ["S", "8g", 0.2177, 0.2729, 0.3575]], "relaxed_in": "r²SCAN", "starting_structure": "a calculated one, made by putting other elements into a structure from the Materials Project or the Crystallography Open Database and relaxing it with the learned potential PET-OMat"}, "values": {"bulk_modulus_GPa": 37.6, "shear_modulus_GPa": 14.8, "young_modulus_GPa": 39.3, "poisson_ratio": 0.33, "elastically_stable": true, "elastic_constants_GPa": {"C11": 52.9, "C12": 22.3, "C13": 34.8, "C33": 51.9, "C44": 21.4, "C66": 16.4, "C16": -0.4}, "density_g_per_cm3": 3.71, "hydrostatic_bulk_modulus_GPa": 37.2, "bulk_modulus_bounds_GPa": [37.2, 37.9], "shear_modulus_bounds_GPa": [13.4, 16.2], "universal_anisotropy_index": 1.1, "bulk_over_shear_modulus": 2.54, "young_moduli_along_x_y_z_GPa": [29.5, 29.5, 19.7], "linear_compressibilities_along_x_y_z_per_TPa": [11.5, 11.5, 3.78], "longitudinal_sound_speed_km_per_s": 3.93, "transverse_sound_speed_km_per_s": 2.0, "mean_sound_speed_km_per_s": 2.24, "debye_temperature_K": 230, "minimum_lattice_thermal_conductivity_W_per_m_K": 0.53}, "ground_state": {"method": "r²SCAN", "program": "dft", "energy_above_hull_meV_per_atom": 2, "magnetic_order": "none"}, "run_times": {"this_property": ["r²SCAN relaxation in a fixed cell for the elastic constants, 4 runs (7 atoms, 5×5×5 k-mesh, 5 steps): 10 to 14 s each on 16 vCPUs (AMD EPYC), summing to 50 s.", "r²SCAN relaxation in a fixed cell for the elastic constants (7 atoms, 5×5×5 k-mesh, 1 step): 11 s on 4 vCPUs (AMD EPYC).", "Together these used 14 vCPU-minutes."]}}